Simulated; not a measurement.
{"formula": "RbBaUO4", "space_group": "I4mm", "property": "orbital make-up of the electronic states", "method": {"name": "r²SCAN+U (U = 1 eV on uranium), with Löwdin's projections of the states", "program": "dft", "known_error": "We haven't tested it with a U on an f shell, and without a U another choice of orbitals often changes a share by 10 to 60% of itself, and typically moves a centre by 0.1 eV, or by 0.3 for an early metal's d and 0.7 for a metal's p."}, "notes": ["The DFT code projects the states on free atoms' orbitals, made orthogonal by Löwdin's method, and our own script averages over energy, so counts and shares are approximate.", "A shell's centre is the mean energy of the middle 80% of its filled states, over all its element's atoms, and its marks are the means around their 10% and 90% points. Its count includes its share of the bonds, so a formally empty shell has one too.", "What a shell has below the lowest energy that is counted, as in the 2s bands of N, O and F, is left out, so its count can be short.", "Energies are from the valence-band top, and states are counted down to −12 eV, or −17 for Rb 4p and Ba 5p. A shell may have gaps between its marks, so its centre is a mean and needn't be a level. Weight in a distant band can pull a mark far out, and the centre too.", "The U lowers the filled states of the shell that it acts on and raises the empty ones, so these figures depend on its size.", "In reality the 5f states of U are much changed by spin–orbit coupling and by correlation, which are left out, so their figures are only a rough guide.", "The shares of the highest filled and the lowest empty state are means over any states that are degenerate with them. Those within 0.3 eV can differ, since a flatter band nearby can outweigh that state.", "The rest of the states lies in shells that aren't named, such as most elements' outer s, or in no orbital, as between the atoms. Most metals' empty p shells aren't projected on, so their neighbours' counts and shares take in part of that weight.", "The empty d shell of Ba is projected on for the shares, and not for the counts.", "The d shells of Ba and U are wide enough to take in part of the neighbours' states, so their weight in the filled states can be too high.", "These states are calculated without spin–orbit coupling, which would split Ba 5p and Rb 4p.", "The remaining notes are on the crystal's structure and ground state.", "The ground state's moments on uranium are the spins alone, without the orbital moments that spin–orbit coupling brings. The real moments on uranium, and their order, may be quite different, or they may vanish.", "In our tests on UO₂, CeO₂ and CeF₃, the gap in r²SCAN+U was about 1 to 3 eV too narrow (against the measured gaps in Chen and Kaltsoyannis, J. Phys. Chem. C 126, 11426, 2022; Lukens et al., Chemical Science, 2023; and Itoh et al., Journal of Luminescence, 2009).", "With spin–orbit coupling a gap in r²SCAN+U is usually too narrow, so it needn't be nearer the real one than the gap without.", "r²SCAN+U can choose the wrong magnetic order, or give one to a crystal that really has none."], "caution": "The crystal's structure or ground state is in some doubt; see the notes after the results.", "values": {"filled_shells": {"Rb 4p": {"electrons_per_atom": 5.9, "centre_eV": -10.66, "lower_mark_eV": -10.8, "upper_mark_eV": -10.6}, "Ba 5p": {"electrons_per_atom": 5.9, "centre_eV": -12.49, "lower_mark_eV": -12.6, "upper_mark_eV": -12.1}, "U 6d": {"electrons_per_atom": 1.7, "centre_eV": -3.9, "lower_mark_eV": -5.1, "upper_mark_eV": -2.9}, "U 5f": {"electrons_per_atom": 2.6, "centre_eV": -1.57, "lower_mark_eV": -3.4, "upper_mark_eV": 0.0}, "O 2p": {"electrons_per_atom": 4.8, "centre_eV": -2.87, "lower_mark_eV": -4.2, "upper_mark_eV": -1.6}}, "shares_within_0.3_eV_of_the_valence_band_top_percent": {"U 5f": 99}, "shares_within_0.3_eV_of_the_conduction_band_bottom_percent": {"U 5f": 89, "O 2p": 4, "Ba 5d": 3, "U 6d": 1, "the rest": 3}, "shares_of_the_highest_filled_state_percent": {"U 5f": 99, "the rest": 1}, "shares_of_the_lowest_empty_state_percent": {"U 5f": 88, "Ba 5d": 6, "O 2p": 2, "the rest": 3}}, "structure": {"cell": {"a": 4.41, "c": 13.506}, "sites": [["Rb", "2a", 0, 0, 0], ["Ba", "2a", 0, 0, 0.2981], ["U", "2a", 0, 0, 0.6461], ["O", "2a", 0, 0, 0.4943], ["O", "2a", 0, 0, 0.7987], ["O", "4b", 0, 0.5, 0.1594]], "relaxed_in": "r²SCAN+U (U = 1 eV on uranium)", "starting_structure": "a calculated one from the Alexandria database"}, "ground_state": {"method": "r²SCAN+U", "program": "dft", "energy_above_hull_meV_per_atom": 0, "magnetic_order": "antiferromagnetic"}, "notes_on_the_results": {"notes": ["The highest energy at which Rb 4p holds most of the states is −10.55 eV, and the next band begins 5.35 eV above that. The highest energy at which Ba 5p holds most of the states is −12.15 eV, and the next band begins 1.30 eV above that.", "The remaining notes are on the crystal's structure and ground state.", "The electrons with a U may settle in several states, and this is the lowest that a search found in this cell."]}, "run_times": {"this_property": ["r²SCAN+U single point with density of states, 2 runs (14 atoms, 100 k-points, 900-point k-mesh for the density of states, spin-polarised): 37 s to 1.7 min each on 16 vCPUs.", "Of these, the runs added for the analysis of the shells (methods run: r²SCAN+U) used 9.9 vCPU-minutes.", "Of these, the runs added for the analysis of the band edges (methods run: r²SCAN+U) used 27 vCPU-minutes.", "A calculation may also rest on runs that weren't added for it."]}}